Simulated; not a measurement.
{"formula": "Ca3AsP", "space_group": "P2_1/c", "property": "orbital make-up of the electronic states", "method": {"name": "r²SCAN+rVV10, with Löwdin's projections of the states", "program": "our DFT code", "known_error": "In our tests on 61 crystals, our DFT code and VASP agreed within 0.05 eV on a centre and 1 point on a share nine times in ten, but another choice of orbitals often changes a share by 10 to 60% of itself, and typically moves a centre by 0.1 eV, or by 0.3 for an early metal's d and 0.7 for a metal's p."}, "notes": ["Our DFT code projects the states on free atoms' orbitals, made orthogonal by Löwdin's method, and our own script averages over energy, so counts and shares are approximate.", "A shell's centre is the mean energy of the middle 80% of its filled states, over all its element's atoms, and its marks are the means around their 10% and 90% points. Its count includes its share of the bonds, so a formally empty shell has one too.", "Energies are from the valence-band top, and states are counted down to −17 eV. A shell may have gaps between its marks, so its centre is a mean and needn't be a level. Weight in a distant band can pull a mark far out, and the centre too.", "The shares of the highest filled and the lowest empty state are means over any states that are degenerate with them. Those within 0.3 eV can differ, since a flatter band nearby can outweigh that state.", "The rest of the states lies in shells that aren't named, such as most elements' outer s, or in no orbital, as between the atoms. At the lowest empty state it is so large that the named shells are a poor description. Most metals' empty p shells aren't projected on, so their neighbours' counts and shares take in part of that weight.", "The empty d shell of Ca is projected on for the shares, and not for the counts.", "The d shell of Ca is wide enough to take in part of the neighbours' states, so its weight in the filled states can be too high.", "The remaining notes are on the crystal's structure and ground state.", "The gap in r²SCAN+rVV10 is typically 20 to 30% too narrow, by our tests."], "values": {"filled_shells": {"As 4s": {"electrons_per_atom": 1.8, "centre_eV": -9.76, "lower_mark_eV": -10.0, "upper_mark_eV": -9.2}, "As 4p": {"electrons_per_atom": 5.0, "centre_eV": -1.66, "lower_mark_eV": -2.8, "upper_mark_eV": -0.8}, "P 3p": {"electrons_per_atom": 4.9, "centre_eV": -1.35, "lower_mark_eV": -2.6, "upper_mark_eV": -0.4}}, "shares_within_0.3_eV_of_the_valence_band_top_percent": {"P 3p": 69, "Ca 3d": 21, "As 4p": 6, "the rest": 4}, "shares_within_0.3_eV_of_the_conduction_band_bottom_percent": {"Ca 3d": 70, "As 4p": 4, "P 3p": 3, "As 4s": 1, "the rest": 23}, "shares_of_the_highest_filled_state_percent": {"P 3p": 63, "Ca 3d": 23, "As 4p": 10, "the rest": 4}, "shares_of_the_lowest_empty_state_percent": {"Ca 3d": 34, "As 4s": 14, "As 4p": 3, "P 3p": 1, "the rest": 47}}, "structure": {"cell": {"a": 8.356, "b": 7.879, "c": 8.093, "beta": 98.26}, "sites": [["Ca", "4e", 0.0609, 0.0098, 0.222], ["Ca", "4e", 0.2769, 0.1103, 0.5876], ["Ca", "4e", 0.3758, 0.6962, 0.4969], ["As", "4e", 0.4169, 0.0746, 0.262], ["P", "4e", 0.056, 0.7187, 0.0111]], "relaxed_in": "r²SCAN+rVV10", "starting_structure": "a calculated one from the Alexandria database"}, "ground_state": {"method": "r²SCAN+rVV10", "program": "our DFT code", "energy_above_hull_meV_per_atom": 36, "magnetic_order": "none"}, "run_times": {"this_property": ["Our DFT code, r²SCAN+rVV10 single point with density of states, 2 runs (20 atoms, 36 k-points, 7×7×7 k-mesh for the density of states): 48 to 57 s each on 16 vCPUs (AMD EPYC).", "Of these, the runs added for the analysis of the shells (methods run: r²SCAN+rVV10) used 13 vCPU-minutes.", "Of these, the runs added for the analysis of the band edges (methods run: r²SCAN+rVV10) used 15 vCPU-minutes.", "A calculation may also rest on runs that weren't added for it."]}}